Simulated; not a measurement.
{"what": "The passage of one Ag atom through graphene with a divacancy whose 4 rim atoms are replaced by N.", "series": ["Metals through graphene with a divacancy whose 4 rim atoms are replaced by N (the metal changes)", "Ag through openings in graphene (the opening changes)"], "method": "Plane-wave PAW DFT in our DFT code, with a smooth cutoff about 510 eV, Gaussian smearing of 0.05 eV, a dipole correction and a search for lower electronic states at each minimum and top. Structures, and every value that names no other method, are from r²SCAN+rVV10 on a shifted 2×2 k-mesh, at its own lattice constant. The values of HSE06+rVV10, rev-vdW-DF2, RPBE are single points at those structures, and not their own minima or saddles. HSE06's rVV10 has our DFT code's own fitted damping. RPBE has no dispersion. Each value under energies includes the change that r²SCAN+rVV10 gave on a shifted 4×4 k-mesh. The periodic cell is neutral, with one guest, and the sheet free-standing, with no substrate, metal film or field. Energies are static, with no zero-point or thermal terms, and with collinear spin and no spin–orbit coupling.", "search": "The learned potential PET-MAD-S 1.6 proposed the structures: it dropped the atom on up to ten spots of each face (or of one, where they're alike) and put it at 16 random places in the sheet, all within 2.5 Å of the defect's middle, and relaxed 3 ways through, of which 1 had its minima relaxed in DFT. The minima and tops given here were then relaxed in r²SCAN+rVV10, with every atom free and the cell fixed, the tops by a climbing elastic band. The atom was also dropped into the widest channel in r²SCAN+rVV10 itself. The path is the lowest over all those hops, which may be joined through copies by symmetry. Hops that looked far lower than the highest weren't climbed. No path was tried on which the atom stays behind in place of one of the sheet's, so a lower route may exist.", "lab_check": "The barriers are unchecked, as we found no measured one for a metal's passage through a known opening. Against related measurements, mostly on supported sheets or bulk crystals, r²SCAN+rVV10 missed two of our marks. Taking a top under the free atom's energy plus 0.3 eV as passable, it gave 4 of 5 reported outcomes (3 of them inferred with DFT's help), but not the only one that was blocked, Au at bilayer silica. For K on graphene it gave a binding 46% (0.46 eV) stronger, and a height just over 7% lower, than those on graphite, against marks of 25% and 7%. It met our marks on 6 bond lengths in graphene's holes (1.2% off on average; 4 are EXAFS fits of N-doped carbon powders) and on adatoms' sites and magnetism (5 of 6 right, but not Co's site).", "known_errors": "The search can miss a lower path or minimum. A second one, with other random starts and twice the effort, moved 5 of 58 random cases' barriers by over 0.1 eV: one down by 0.4 eV (53%), and four up by 8 to 14%. Another learned potential led DFT to a barrier over 0.1 eV lower in 2 of 27 (by 4 to 5%), and to such a deeper minimum in 1 of 28 (by 7% of its binding). Cells about twice as large moved 10 barriers by 0.05 eV on average (1.5% of their mean, but 45% of the smallest), and their binding energies by up to 7%, though the cases that depend most on the k-mesh weren't among them. In 4 cases VASP, on the same structures, differed by up to 0.02 eV in the barrier (at most 8%) and up to 0.13 eV in the binding energy (29% of that one).", "definitions": "A minimum counts if the guest has pulled none of the sheet's atoms from its place and lies within 3.3 Å of the defect's axis, or else only where no other was found. A landing is the lowest such one that an atom dropped from that side relaxed into, which can lie within the sheet, or at which the proposed paths stopped at over 0.5 Å from the middle on that side, if the way from there has the same top. A barrier is the path's top over that landing, so it leaves out the energy to get away again afterwards. The binding energy is the free atom's and the empty sheet's, less that of the deepest minimum that counts, which needn't lie on the path. A height is over the sheet's middle plane, as that lies about the atom. The solid metal is fcc Ag.", "empty_sheet": {"cell": "C66N4", "unstrained_lattice_constant_A": 2.455, "faces_are_alike": true, "widest_straight_channel_radius_to_the_nuclei_A": 1.92, "buckling_A": 0.3, "cell_moment_muB": {"r²SCAN+rVV10": 0.0, "HSE06+rVV10": 0.0, "rev-vdW-DF2": 0.0, "RPBE": 0.0}, "work_function_of_the_upper_face_eV": 4.51, "about": "This is the lowest form that was found from starts near the plain cut. One whose atoms have hopped to other sites could be lower.", "largest_move_as_the_opening_relaxed_A": 0.17}, "free_atom_moment_muB": {"r²SCAN+rVV10": 1.0, "HSE06+rVV10": 1.0, "rev-vdW-DF2": 1.0, "RPBE": 1.0}, "outcome": "In r²SCAN+rVV10 the opening holds the atom 2.2 eV more tightly than the perfect sheet does, so getting away costs more than passing.", "energies": {"barrier_from_above_eV": {"r²SCAN+rVV10": 0.2, "HSE06+rVV10": 0.38, "rev-vdW-DF2": 0.14, "RPBE": 0.31}, "binding_energy_eV": {"r²SCAN+rVV10": 2.53, "HSE06+rVV10": 2.22, "rev-vdW-DF2": 2.1, "RPBE": 0.92}, "top_over_the_free_atom_eV": {"r²SCAN+rVV10": -2.29, "HSE06+rVV10": -1.92, "rev-vdW-DF2": -1.95, "RPBE": -0.94}, "top_over_the_deepest_minimum_eV": {"r²SCAN+rVV10": 0.24, "HSE06+rVV10": 0.3, "rev-vdW-DF2": 0.15, "RPBE": -0.02}, "deepest_minimum_over_the_solid_metal_eV": {"r²SCAN+rVV10": 0.64}, "top_over_the_solid_metal_eV": {"r²SCAN+rVV10": 0.88}, "deepest_minimum_over_an_adatom_on_the_perfect_sheet_eV": {"r²SCAN+rVV10": -2.25, "HSE06+rVV10": -2.04, "rev-vdW-DF2": -1.94, "RPBE": -1.16}, "top_over_an_adatom_on_the_perfect_sheet_eV": {"r²SCAN+rVV10": -2.01, "HSE06+rVV10": -1.74, "rev-vdW-DF2": -1.78, "RPBE": -1.18}}, "agreement": {"barrier_from_above": "The 4 functionals span 0.24 eV (120% of r²SCAN+rVV10's value), and agree on the sign.", "binding_energy": "The 4 functionals span 1.61 eV (64% of r²SCAN+rVV10's value), and agree on the sign.", "top_over_the_free_atom": "The 4 functionals span 1.35 eV (59% of r²SCAN+rVV10's value), and agree on the sign."}, "landing_from_above": {"height_A": 1.3, "nearest_neighbours_A": {"N": [2.29, 2.29, 2.3, 2.3]}, "guest_hirshfeld_moment_muB": 0.04, "guest_bader_charge_e": 0.66, "largest_move_of_a_sheet_atom_A": 0.43, "cell_moment_muB": {"r²SCAN+rVV10": 0.98, "HSE06+rVV10": 1.0, "rev-vdW-DF2": 0.34, "RPBE": 0.68}, "about_the_moments": "On the finer k-mesh r²SCAN+rVV10 gives the cell 0.59 μB, so these moments, and the splitting of any levels, come partly from the coarser one.", "work_function_of_the_upper_face_eV": 3.97}, "deepest_minimum": {"height_A": -0.37, "nearest_neighbours_A": {"N": [2.02, 2.02, 2.02, 2.02]}, "guest_hirshfeld_moment_muB": 0.42, "guest_bader_charge_e": 0.91, "largest_move_of_a_sheet_atom_A": 0.35, "cell_moment_muB": {"r²SCAN+rVV10": 1.0, "HSE06+rVV10": 1.0, "rev-vdW-DF2": 0.96, "RPBE": 0.97}, "work_function_of_the_upper_face_eV": 4.14}, "top_of_the_path": {"height_A": -0.92, "nearest_neighbours_A": {"N": [2.12, 2.13, 2.15, 2.15]}, "guest_hirshfeld_moment_muB": 0.2, "guest_bader_charge_e": 0.76, "largest_move_of_a_sheet_atom_A": 0.52, "cell_moment_muB": {"r²SCAN+rVV10": 1.0, "HSE06+rVV10": 1.0, "rev-vdW-DF2": 0.98, "RPBE": 0.99}, "work_function_of_the_upper_face_eV": 4.21, "energy_of_bending_the_sheet_alone_eV": 0.55}, "path": {"about": "From above to below, in r²SCAN+rVV10, without the finer mesh. Energies count from the landing from above, and the images' include the smearing's entropy.", "steps": [{"minimum_eV": 0.0, "height_A": 1.3, "nearest_neighbours_A": {"N": [2.29, 2.29, 2.3, 2.3]}}, {"hop": "climbed", "top_eV": 0.2, "images_height_A": [1.3, 0.92, 0.31, -0.18, -0.37], "images_eV": [0.0, 0.2, -0.04, -0.02, -0.04], "images_cell_moment_muB": [1.0, 1.0, 1.0, 1.0, 1.0]}, {"minimum_eV": -0.04, "height_A": -0.37, "nearest_neighbours_A": {"N": [2.02, 2.02, 2.02, 2.02]}}, {"hop": "climbed", "top_eV": 0.2, "images_height_A": [-0.37, -0.36, -0.92, -1.28, -1.3], "images_eV": [-0.04, -0.04, 0.2, 0.01, 0.0], "images_cell_moment_muB": [1.0, 1.0, 1.0, 1.0, 1.0]}, {"minimum_eV": 0.0, "height_A": -1.3, "nearest_neighbours_A": {"N": [2.29, 2.29, 2.3, 2.3]}}], "crosses_this_far_from_the_axis_A": 0.0}, "structures": {"about": "Cartesian positions in Å, from r²SCAN+rVV10, of the guest and of 24 of the sheet's atoms about its way.", "cell": [[14.728, 0.0, 0.0], [-7.364, 12.755, 0.0], [0.0, 0.0, 14.0]], "empty": ["C -1.75 2.47 -0.07", "N -0.57 1.83 -0.15", "C -1.82 3.90 -0.04", "C 1.82 -3.90 0.04", "N 0.57 -1.83 0.15", "C 1.75 -2.47 0.06", "N 1.87 0.43 -0.15", "C 3.02 -0.27 -0.07", "C 0.58 2.49 -0.12", "C 1.87 1.75 -0.12", "C 0.62 3.91 -0.06", "C 2.99 -1.72 0.00", "C 4.29 0.38 -0.04", "C 3.08 2.50 -0.06", "C -4.29 -0.38 0.04", "C -4.30 -1.79 0.05", "C -3.08 -2.50 0.06", "C -3.02 0.27 0.06", "N -1.87 -0.43 0.15", "C -2.99 1.72 0.00", "C -0.62 -3.91 0.06", "C 0.60 -4.62 0.04", "C -1.87 -1.75 0.12", "C -0.58 -2.49 0.12"], "landing_from_above": ["Ag -0.02 -0.03 1.43", "C -1.75 2.48 0.17", "N -0.55 1.87 0.27", "C -1.81 3.91 0.08", "C 1.81 -3.91 0.02", "N 0.55 -1.86 0.16", "C 1.75 -2.48 0.11", "N 1.89 0.46 0.27", "C 3.02 -0.27 0.17", "C 0.61 2.53 0.15", "C 1.88 1.79 0.15", "C 0.63 3.93 0.01", "C 2.98 -1.72 0.14", "C 4.29 0.38 0.08", "C 3.09 2.51 0.01", "C -4.29 -0.38 0.01", "C -4.31 -1.79 -0.06", "C -3.09 -2.51 -0.10", "C -3.02 0.27 0.11", "N -1.89 -0.46 0.16", "C -2.98 1.72 0.14", "C -0.63 -3.93 -0.09", "C 0.60 -4.63 -0.06", "C -1.88 -1.79 0.02", "C -0.61 -2.53 0.02"], "deepest_minimum": ["Ag 0.00 -0.01 -0.52", "C -1.76 2.49 -0.19", "N -0.54 1.93 -0.31", "C -1.82 3.92 -0.09", "C 1.81 -3.91 -0.03", "N 0.54 -1.92 -0.19", "C 1.76 -2.49 -0.13", "N 1.94 0.50 -0.30", "C 3.04 -0.28 -0.19", "C 0.65 2.57 -0.18", "C 1.90 1.85 -0.18", "C 0.65 3.96 -0.04", "C 2.98 -1.72 -0.15", "C 4.30 0.39 -0.09", "C 3.10 2.54 -0.04", "C -4.30 -0.39 -0.03", "C -4.32 -1.80 0.06", "C -3.10 -2.54 0.09", "C -3.04 0.28 -0.13", "N -1.93 -0.50 -0.19", "C -2.98 1.72 -0.15", "C -0.64 -3.96 0.09", "C 0.60 -4.64 0.06", "C -1.90 -1.85 -0.04", "C -0.65 -2.57 -0.04"], "top_of_the_path": ["Ag 0.00 0.00 -1.09", "C -1.76 2.50 -0.21", "N -0.55 1.92 -0.38", "C -1.82 3.91 -0.05", "C 1.82 -3.91 -0.04", "N 0.54 -1.92 -0.36", "C 1.76 -2.49 -0.20", "N 1.90 0.47 -0.21", "C 3.03 -0.28 -0.17", "C 0.63 2.55 -0.13", "C 1.89 1.81 -0.12", "C 0.63 3.94 0.07", "C 2.98 -1.73 -0.18", "C 4.29 0.38 -0.09", "C 3.09 2.52 0.02", "C -4.29 -0.38 -0.08", "C -4.31 -1.79 0.01", "C -3.09 -2.52 0.04", "C -3.03 0.28 -0.16", "N -1.90 -0.47 -0.19", "C -2.98 1.73 -0.18", "C -0.63 -3.94 0.08", "C 0.60 -4.64 0.05", "C -1.89 -1.81 -0.10", "C -0.63 -2.55 -0.11"]}, "run_times": ["relaxation with r²SCAN+rVV10 in our DFT code (2 atoms): 4 s on 8 vCPUs (AMD EPYC).", "starting structures, relaxed by the learned potential PET-MAD-S 1.6 (70 atoms): 80 s on 4 vCPUs (AMD EPYC).", "r²SCAN+rVV10 relaxations in our DFT code, with searches for lower electronic states, 8 runs (70 to 71 atoms): 123 to 272 s each on 16 vCPUs (AMD EPYC).", "a search for resting places and paths, by the learned potential PET-MAD-S 1.6 (71 atoms): 332 s on 8 vCPUs (AMD EPYC).", "r²SCAN+rVV10 climbing elastic band in our DFT code, with a search for lower electronic states at its top, 2 runs (71 atoms): 756 to 988 s each on 16 vCPUs (AMD EPYC).", "single points in our DFT code, with searches for lower electronic states, by r²SCAN+rVV10, rev-vdW-DF2, RPBE, 5 runs (1 to 71 atoms): 39 to 460 s each on 16 vCPUs (AMD EPYC).", "HSE06+rVV10 single point in our DFT code, started from r²SCAN+rVV10's, with searches for lower electronic states (71 atoms): 27 s on one H100.", "HSE06+rVV10 single point in our DFT code, started from r²SCAN+rVV10's, with searches for lower electronic states, 4 runs (1 to 71 atoms): 16 to 43 s each on one H200.", "single points in our DFT code, with searches for lower electronic states, by r²SCAN+rVV10 (70 atoms): 132 s on 16 vCPUs (AMD EPYC).", "r²SCAN+rVV10 relaxation of the solid metal in our DFT code (1 atoms): 7 s on 8 vCPUs (AMD EPYC)."]}